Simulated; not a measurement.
{"formula": "Cs4Y3ScTe8", "space_group": "R-3m", "property": "Bader charges", "method": {"name": "r²SCAN+rVV10, with Bader's analysis of the density", "program": "our DFT code", "known_error": "In our tests on over 100 crystals, our DFT code's and VASP's mean charges of an element differed by 0.01 e in the median, and by about 0.3 e at most, in perchlorates, where our DFT code's match a calculation with all the electrons."}, "notes": ["A Bader charge is not an oxidation state: in a salt it's usually smaller, and in an alloy it also counts how the atoms share the space.", "Our own script averages the atoms' charges, and gives any maximum of the density on a bond between two like atoms of a non-metal or metalloid to those atoms.", "The values leave out spin–orbit coupling.", "The remaining notes are on the crystal's structure and ground state.", "The gap in r²SCAN+rVV10 is typically 20 to 30% too narrow, by our tests.", "With spin–orbit coupling a gap in r²SCAN+rVV10 is usually too narrow, so it needn't be nearer the real one than the gap without."], "values": {"mean_charges_e": {"Cs": 0.75, "Y": 1.88, "Sc": 1.74, "Te": -1.3}, "mean_basin_volumes_Å3": {"Cs": 39.5, "Y": 16.6, "Sc": 12.5, "Te": 48.6}}, "structure": {"cell": {"a": 8.918, "c": 26.526}, "sites": [["Cs", "3a", 0, 0, 0], ["Cs", "9e", 0.5, 0, 0], ["Y", "9d", 0.5, 0, 0.5], ["Sc", "3b", 0, 0, 0.5], ["Te", "6c", 0, 0, 0.231], ["Te", "18h", 0.1616, 0.8384, 0.5626]], "relaxed_in": "r²SCAN+rVV10", "starting_structure": "a calculated one from the Alexandria database"}, "ground_state": {"method": "r²SCAN+rVV10", "program": "our DFT code", "energy_above_hull_meV_per_atom": 7, "magnetic_order": "none"}, "run_times": {"this_property": ["Our DFT code, r²SCAN+rVV10 single point with Bader charges (16 atoms, 108 k-points): 28 s on 16 vCPUs (Intel Xeon)."]}}